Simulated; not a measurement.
{"formula": "Sr2Zn3O5", "space_group": "Immm", "property": "elastic stiffness", "method": {"name": "r²SCAN, from the stresses under strains of about 1% with the atoms relaxed, at 0 K", "program": "dft", "known_error": "In our tests of r²SCAN on semiconductors and insulators without moments, the bulk modulus was typically 6% from the measured one (167 crystals), and the shear modulus 4%, mostly too high (57)."}, "notes": ["The constants are the independent ones, in Voigt's notation, with x along a and y in the plane of a and b.", "The first three moduli are a polycrystal's, as Hill's means of Reuss's and Voigt's bounds, and they give the sound speeds and the Debye temperature. The hydrostatic bulk modulus is a single crystal's, in the limit of zero pressure. The minimum conductivity is Cahill's estimate of what vibrations alone would carry in the same solid fully disordered, at high temperature, and isn't the crystal's.", "An elastically stable crystal can still have unstable vibrations.", "The remaining notes are on the crystal's structure and ground state.", "The gap of an oxide of Zn, Cd, In or tetravalent Sn in r²SCAN is often half the real one."], "structure": {"cell": {"a": 3.361, "b": 4.2, "c": 18.297}, "sites": [["Sr", "4i", 0, 0, 0.3932], ["Zn", "2a", 0, 0, 0], ["Zn", "4i", 0, 0, 0.2146], ["O", "2d", 0.5, 0, 0.5], ["O", "4i", 0, 0, 0.1061], ["O", "4j", 0.5, 0, 0.2777]], "relaxed_in": "r²SCAN", "starting_structure": "a calculated one from the Open Quantum Materials Database"}, "values": {"bulk_modulus_GPa": 124, "shear_modulus_GPa": 58.0, "young_modulus_GPa": 150, "poisson_ratio": 0.3, "elastically_stable": true, "elastic_constants_GPa": {"C11": 176, "C12": 63.5, "C13": 60.3, "C22": 194, "C23": 139, "C33": 254, "C44": 95.7, "C55": 39.1, "C66": 54.7}, "density_g_per_cm3": 5.8, "hydrostatic_bulk_modulus_GPa": 119, "bulk_modulus_bounds_GPa": [119, 128], "shear_modulus_bounds_GPa": [54.0, 62.0], "universal_anisotropy_index": 0.81, "bulk_over_shear_modulus": 2.13, "young_moduli_along_x_y_z_GPa": [154, 113, 153], "linear_compressibilities_along_x_y_z_per_TPa": [4.2, 2.74, 1.44], "longitudinal_sound_speed_km_per_s": 5.88, "transverse_sound_speed_km_per_s": 3.16, "mean_sound_speed_km_per_s": 3.53, "debye_temperature_K": 448, "minimum_lattice_thermal_conductivity_W_per_m_K": 1.2}, "ground_state": {"method": "r²SCAN", "program": "dft", "energy_above_hull_meV_per_atom": 82, "magnetic_order": "none"}, "run_times": {"this_property": ["r²SCAN relaxation in a fixed cell for the elastic constants, 2 runs (10 atoms, 432 k-points, 4 steps): 3 s each on one H100 GPU.", "r²SCAN relaxation in a fixed cell for the elastic constants, 3 runs (10 atoms, 432 k-points, 4 steps): 39 to 61 s each on 4 vCPUs (Intel Xeon 6975P-C), summing to 2.5 min.", "r²SCAN relaxation in a fixed cell for the elastic constants (10 atoms, 432 k-points, 4 steps): 12 s on 16 vCPUs (AMD EPYC).", "Together these used 13 vCPU-minutes and 7 s of an H100."]}}